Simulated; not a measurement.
{"material": "Al0.67Sc0.33N with In on 8.33% of the cation sites, stress-free", "series": ["Wurtzites with 4 In on cation sites, in a cell of 48 formula units, stress-free: the host changes", "Al0.67Sc0.33N with 4 X on cation sites, in a cell of 48 formula units, stress-free: the element X changes", "Al0.67Sc0.33N with n In on cation sites, in a cell of 48 formula units, stress-free: the number n changes"], "method": "Plane-wave PAW DFT in our DFT code, with static nuclei, in a neutral periodic cell of 48 formula units, Al28Sc16In4N48. Structures were searched with the learned potential PET-MAD, which also proposed the steps, and relaxed on r²SCAN+rVV10's forces at the k-point (¼, ¼, ¼). Values in r²SCAN, PBEsol and LDA are each relaxed again in that functional, on its own lattice, and HSE06's are single points on the r²SCAN+rVV10 structures. Energies, gaps and charges are taken on four k-points that include Γ, after a search for lower electronic states, which also tries spin in the main method, and in the others if the gap is narrow. A gap is between the last filled and the first empty level there, a defect's included. The smooth cutoff is centred at 570 eV, or 510 eV in HSE06. The cell's size and c/a are free, and it keeps its hexagonal shape. The cations are in one fixed quasi-random arrangement. Coordinations are Hoppe's effective ones, with their weighted bond lengths. The dopants' and vacancies' sites aren't searched again in the reversed state, so it can differ in energy. Uniform reversal is a climbing elastic band on which the columns of atoms along c are held in step. The atoms are otherwise free. A barrier is its top over the starting state. That top wasn't tested for a second unstable direction, so a lower way may lie beside it. The polarisation is half the charge that a reversal moves along c, by Berry phases. Those phases, and the images' and the reversed state's energies, are at (¼, ¼, ¼). The steepest slope is the field along c at which the band's own path would run downhill throughout. Nothing is relaxed in a field, so it only estimates the intrinsic coercive field. Real films switch by nuclei and moving walls, at lower fields. The free path holds no atoms, and its barrier depends on the cell's size. It was searched with PET-MAD, on which its way between the saddles rests. The other methods have only the saddle that is highest in the main one.", "known_errors": ["The checks against measurements give mean differences, for r²SCAN+rVV10 unless another method is named. Our marks were set beforehand. A value's is in brackets, and changes between compositions or stresses have to be within 50% of their size, with 80% going the right way.", "The polarisation, against the remanent one of AlScN, AlBN, AlYN, AlGdN, GaScN and ZnMgO films: 7% off on 15 values (mark 10%); the changes are 37% off; 6 of 6 go the right way. This met our marks.", "The steepest slope of a uniform reversal's energy against its polarisation, in stress-free cells, against alloy films' coercive fields: 4.0 times as large on 9 values (mark 50%). This missed our marks. In clamped AlScN it's 6 times. Films switch by nuclei and moving walls.", "That slope's relative changes, against those of coercive fields: the changes are 39% off; 12 of 14 go the right way. This met our marks.", "Barriers have no measured values. Other dopants weren't checked, nor the effects of vacancies.", "VASP's r²SCAN+rVV10 differs by 1% on 6 barriers (of 228 meV per formula unit on average).", "In undoped crystals, on 24 barriers (of 409 meV per formula unit on average), the differences from the RPA are 3% for r²SCAN+rVV10, 4% for r²SCAN, 8% for PBEsol, 4% for LDA and 2% for HSE06.", "The free path is searched twice, the second time harder, and the lower sound one is kept. ", "Our DFT code warns that the Berry phases' mesh is coarse, but 2×2×4 k-points changed 7 polarisations by 0.2% at most.", "Another quasi-random arrangement of the dopants changed 12 uniform barriers by 4% on average, and 19 meV per formula unit at most."], "starting_state": {"r²SCAN+rVV10": {"a_A": 3.293, "c_A": 5.071, "c_over_a": 1.54, "mean_u": 0.3932, "least_and_most_buckling_of_a_column_A": [0.37, 0.66], "volume_per_cation_site_A3": 23.81, "by_element": {"Al": {"coordination": 4.0, "bond_A": 1.911, "bader_charge_e": 2.49}, "Sc": {"coordination": 4.0, "bond_A": 2.079, "bader_charge_e": 1.88}, "In": {"coordination": 4.0, "bond_A": 2.131, "bader_charge_e": 1.52}, "N": {"coordination": 3.8, "bond_A": 1.964, "bader_charge_e": -2.21}}}, "gap_eV": {"r²SCAN+rVV10": 3.56, "HSE06": 4.31}}, "uniform_reversal": {"by the layered hexagonal structure": {"motion": "Each buckled layer flattens, and buckles the other way.", "barrier_meV_per_formula_unit": {"r²SCAN+rVV10": 102.3, "r²SCAN": 112.1, "PBEsol": 75.1, "LDA": 68.9, "HSE06": 103.6}, "polarisation_uC_per_cm2": {"r²SCAN+rVV10": 110.3, "r²SCAN": 110.9, "PBEsol": 109.5, "LDA": 110.1}, "steepest_slope_as_a_field_there_and_back_MV_per_cm": {"r²SCAN+rVV10": [14.0, 14.4], "r²SCAN": [15.2, 15.6], "PBEsol": [10.8, 11.1], "LDA": [10.3, 10.7]}, "reversed_state's_energy_meV_per_formula_unit": {"r²SCAN+rVV10": 3.9, "r²SCAN": 3.7, "PBEsol": 3.7, "LDA": 4.2}, "r²SCAN+rVV10": {"anions'_mean_travel_against_the_cations_A": 1.088, "effective_charge_of_an_anion_over_that_travel_e": -3.01, "images": {"charge_switched_uC_per_cm2": [0.0, 7.2, 17.6, 32.6, 53.9, 82.6, 114.8, 142.0, 169.4, 189.6, 203.8, 213.6, 220.7], "energy_meV_per_formula_unit": [0.0, 6.9, 26.9, 57.2, 86.8, 98.9, 97.9, 101.8, 89.1, 59.5, 30.1, 10.9, 3.9], "largest_force_left_eV_per_A": 0.04}}, "top": {"r²SCAN+rVV10": {"a_A": 3.444, "c_A": 4.432, "c_over_a": 1.287, "mean_u": 0.5282, "least_and_most_buckling_of_a_column_A": [-0.15, -0.09], "volume_per_cation_site_A3": 22.76, "by_element": {"Al": {"coordination": 4.2, "bond_A": 1.957, "bader_charge_e": 2.5}, "Sc": {"coordination": 4.7, "bond_A": 2.113, "bader_charge_e": 1.89}, "In": {"coordination": 4.7, "bond_A": 2.165, "bader_charge_e": 1.59}, "N": {"coordination": 4.2, "bond_A": 2.014, "bader_charge_e": -2.22}}}, "gap_eV": {"r²SCAN+rVV10": 2.19, "HSE06": 3.03}}}}, "lowest_free_path_found": {"search": "PET-MAD relaxed 10 paths, towards 1 reversed state. The one that was kept, by its r²SCAN+rVV10 top, began as the route by the layered hexagonal structure, taken by single columns. It has 20 high summits in PET-MAD, of which r²SCAN+rVV10 refined 1.", "barrier_meV_per_formula_unit": {"r²SCAN+rVV10": 67.4, "r²SCAN": 65.5, "PBEsol": 63.0, "LDA": 63.5, "HSE06": 64.4}, "r²SCAN+rVV10": {"barrier_eV_per_cell": 3.24, "barrier_over_the_lowest_uniform_one": 0.66, "columns_at_the_top": {"under a fifth of the way": 13, "on their way": 2, "over four fifths of the way": 9}}, "top": {"r²SCAN+rVV10": {"a_A": 3.322, "c_A": 5.023, "c_over_a": 1.512, "mean_u": 0.4855, "least_and_most_buckling_of_a_column_A": [-0.63, 0.63], "volume_per_cation_site_A3": 24.0, "by_element": {"Al": {"coordination": 3.9, "bond_A": 1.907, "bader_charge_e": 2.49}, "Sc": {"coordination": 4.0, "bond_A": 2.083, "bader_charge_e": 1.89}, "In": {"coordination": 4.0, "bond_A": 2.13, "bader_charge_e": 1.54}, "N": {"coordination": 3.7, "bond_A": 1.962, "bader_charge_e": -2.21}}}, "gap_eV": {"r²SCAN+rVV10": 3.1, "HSE06": 3.88}}}, "changes": {"from": "AlN with Sc on 33.3% of the cation sites, stress-free", "the barrier to uniform reversal by the layered hexagonal structure, in meV per formula unit": {"r²SCAN+rVV10": 20.5, "r²SCAN": 20.9, "PBEsol": 22.4, "LDA": 22.9, "HSE06": 23.3, "methods_agree_on_the_sign": "yes"}, "the barrier on the lowest free path found, in meV per formula unit": {"r²SCAN+rVV10": 7.4, "r²SCAN": 7.4, "HSE06": 7.5, "methods_agree_on_the_sign": "yes"}, "the polarisation that reverses by the layered hexagonal structure, in μC/cm²": {"r²SCAN+rVV10": -0.2, "r²SCAN": -0.4, "PBEsol": 1.1, "LDA": 1.5, "methods_agree_on_the_sign": "no"}}, "r²SCAN+rVV10_structure_at_the_top_by_the_layered_hexagonal_structure": {"cell_A": [[10.332, 0.0, 0.0], [0.0, 11.93, 0.0], [0.0, 0.0, 8.864]], "fractional_positions": {"Al": "0.9981 0.0084 0.9635; 0.1607 0.2421 0.9725; 0.9978 0.1589 0.2214; 0.9949 0.0044 0.4671; 0.1600 0.2429 0.4594; 0.9947 0.1595 0.7101; 0.1608 0.9280 0.2177; 0.9918 0.4978 0.4609; 0.9931 0.6738 0.7069; 0.1585 0.9226 0.7115; 0.3309 0.1649 0.2143; 0.4990 0.4113 0.2196; 0.5035 0.2469 0.4602; 0.3364 0.4986 0.9637; 0.5027 0.7519 0.9584; 0.5025 0.9194 0.2200; 0.5066 0.7562 0.4723; 0.5068 0.9181 0.7111; 0.8367 0.2369 0.9672; 0.6696 0.1611 0.2285; 0.6689 0.9985 0.4615; 0.8334 0.2405 0.4651; 0.6691 0.1580 0.7052; 0.8363 0.9271 0.2237; 0.6671 0.4993 0.4634; 0.8299 0.7582 0.4669; 0.6724 0.6769 0.7039; 0.8340 0.9231 0.7059", "Sc": "0.1695 0.4074 0.2188; 0.0014 0.4973 0.9655; 0.1646 0.7581 0.9645; 0.1609 0.7571 0.4676; 0.3309 0.9960 0.9688; 0.5052 0.2464 0.9792; 0.3353 0.0012 0.4661; 0.3322 0.1669 0.7198; 0.5105 0.4128 0.7187; 0.3414 0.6700 0.2179; 0.3368 0.4952 0.4715; 0.3391 0.6737 0.7174; 0.6698 0.9998 0.9718; 0.8270 0.4032 0.2210; 0.8325 0.7620 0.9633; 0.6641 0.6726 0.2281", "In": "0.1627 0.4105 0.7146; 0.9975 0.6738 0.2183; 0.8320 0.4084 0.7146; 0.6670 0.5049 0.9708", "N": "0.9986 0.0017 0.2366; 0.1630 0.2313 0.2295; 0.9982 0.1648 0.4783; 0.1513 0.4061 0.4713; 0.9961 0.0012 0.7254; 0.1498 0.2349 0.7360; 0.9984 0.1659 0.9850; 0.1783 0.4081 0.9831; 0.9965 0.4965 0.2337; 0.1742 0.7694 0.2287; 0.9843 0.6630 0.4841; 0.1533 0.9293 0.4812; 0.9971 0.5153 0.7216; 0.1542 0.7606 0.7242; 0.9976 0.6687 0.9677; 0.1508 0.9292 0.9812; 0.3346 0.0015 0.2290; 0.5003 0.2448 0.2351; 0.3325 0.1790 0.4764; 0.5128 0.4066 0.4785; 0.3341 0.9879 0.7268; 0.5163 0.2385 0.7305; 0.3237 0.1698 0.9856; 0.4898 0.4174 0.9891; 0.3434 0.4937 0.2335; 0.5015 0.7653 0.2410; 0.3437 0.6737 0.4807; 0.5132 0.9160 0.4805; 0.3397 0.5004 0.7321; 0.5160 0.7598 0.7229; 0.3453 0.6634 0.9754; 0.5003 0.9059 0.9837; 0.6659 0.9995 0.2361; 0.8349 0.2301 0.2402; 0.6656 0.1619 0.4723; 0.8307 0.4090 0.4732; 0.6688 0.9991 0.7235; 0.8314 0.2279 0.7246; 0.6795 0.1681 0.9936; 0.8363 0.3958 0.9833; 0.6541 0.4942 0.2433; 0.8281 0.7712 0.2408; 0.6688 0.6698 0.4796; 0.8334 0.9236 0.4787; 0.6681 0.5191 0.7179; 0.8326 0.7607 0.7170; 0.6598 0.6801 0.9791; 0.8465 0.9304 0.9846"}}, "run_times": ["one route's r²SCAN+rVV10 relaxations and elastic bands in our DFT code, with starts and steps from PET-MAD (96 atoms): 1,193 s on 8 vCPUs (AMD EPYC).", "a search for paths with PET-MAD, and its r²SCAN+rVV10 saddles in our DFT code, 2 runs (96 atoms): 2,597 to 5,465 s each on 16 vCPUs (AMD EPYC).", "r²SCAN+rVV10 single points in our DFT code, with a search for lower electronic states and Bader charges (96 atoms): 495 s on 16 vCPUs (AMD EPYC).", "the phases, bands and saddle relaxed again in r²SCAN, in our DFT code, with steps from PET-MAD (96 atoms): 548 s on 8 vCPUs (AMD EPYC).", "r²SCAN single points in our DFT code, with a search for lower electronic states (96 atoms): 431 s on 16 vCPUs (Intel Xeon).", "the phases, bands and saddle relaxed again in PBEsol, in our DFT code, with steps from PET-MAD (96 atoms): 591 s on 8 vCPUs (AMD EPYC).", "PBEsol single points in our DFT code, with a search for lower electronic states (96 atoms): 46 s on 16 vCPUs (AMD EPYC).", "the phases, bands and saddle relaxed again in LDA, in our DFT code, with steps from PET-MAD (96 atoms): 454 s on 8 vCPUs (AMD EPYC).", "LDA single points in our DFT code, with a search for lower electronic states (96 atoms): 46 s on 16 vCPUs (Intel Xeon).", "HSE06 single points in our DFT code, with a search for lower electronic states (96 atoms): 34 s on one H200.", "r²SCAN+rVV10 single points in our DFT code, with a search for lower electronic states and Berry phases (96 atoms): 341 s on 16 vCPUs (AMD EPYC).", "r²SCAN single points in our DFT code, with a search for lower electronic states and Berry phases (96 atoms): 259 s on 16 vCPUs (AMD EPYC).", "PBEsol single points in our DFT code, with a search for lower electronic states and Berry phases (96 atoms): 52 s on 16 vCPUs (AMD EPYC).", "LDA single points in our DFT code, with a search for lower electronic states and Berry phases (96 atoms): 60 s on 16 vCPUs (AMD EPYC)."]}